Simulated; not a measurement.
{"formula": "La8AuSn2", "space_group": "C2/m", "property": "orbital make-up of the electronic states", "method": {"name": "r²SCAN, with Löwdin's projections of the states", "program": "our DFT code", "known_error": "In our tests on 61 crystals, our DFT code and VASP agreed within 0.05 eV on a centre and 1 point on a share nine times in ten, but another choice of orbitals often changes a share by 10 to 60% of itself, and typically moves a centre by 0.1 eV, or by 0.3 for an early metal's d and 0.7 for a metal's p."}, "notes": ["Our DFT code projects the states on free atoms' orbitals, made orthogonal by Löwdin's method, and our own script averages over energy, so counts and shares are approximate.", "A shell's centre is the mean energy of the middle 80% of its filled states, over all its element's atoms, and its marks are the means around their 10% and 90% points. Its count includes its share of the bonds, so a formally empty shell has one too.", "Energies are from the Fermi level, and states are counted down to −12 eV, or −17 for La 5d, Sn 5s and Sn 5p. A shell may have gaps between its marks, so its centre is a mean and needn't be a level. Weight in a distant band can pull a mark far out, and the centre too.", "Densities of states are of both spins, and are converged to about 5%, except beside narrow peaks and in dips. Those at the Fermi level are averaged over about 0.1 eV, so beside a steep edge they take in its tail.", "The rest of the states lies in shells that aren't named, such as most elements' outer s, or in no orbital, as between the atoms. Most metals' empty p shells aren't projected on, so their neighbours' counts and shares take in part of that weight.", "The d shell of La is wide enough to take in part of the neighbours' states, so its weight in the filled states and at the Fermi level can be too high.", "The f shell of La is empty in the free atom, so its count is mixed in from other states, and its weight in the filled states and at the Fermi level depends much on the projection.", "These states are calculated without spin–orbit coupling, which would split Au 5d and Sn 5p."], "values": {"filled_shells": {"La 5d": {"electrons_per_atom": 2.2, "centre_eV": -1.28, "lower_mark_eV": -4.1, "upper_mark_eV": -0.2}, "La 4f": {"electrons_per_atom": 0.1, "centre_eV": -1.03, "lower_mark_eV": -3.9, "upper_mark_eV": -0.1}, "Au 5d": {"electrons_per_atom": 9.5, "centre_eV": -5.16, "lower_mark_eV": -5.3, "upper_mark_eV": -5.0}, "Sn 5s": {"electrons_per_atom": 1.3, "centre_eV": -7.22, "lower_mark_eV": -7.4, "upper_mark_eV": -6.8}, "Sn 5p": {"electrons_per_atom": 2.8, "centre_eV": -2.0, "lower_mark_eV": -2.6, "upper_mark_eV": -0.9}}, "states_at_the_fermi_level_per_eV_per_atom": 1.01, "mean_states_per_eV_per_atom_in_ranges_from_the_fermi_level": {"−1.5 to 0 eV": 0.91, "−0.3 to 0 eV": 0.9, "0 to 0.3 eV": 1.21, "0 to 1.5 eV": 1.69}, "shares_at_the_fermi_level_percent": {"La 5d": 76, "La 4f": 8, "Sn 5p": 4, "Au 5d": 1, "the rest": 11}, "states_at_the_fermi_level_per_eV_per_atom_of_its_element": {"La 5d": 1.05, "La 4f": 0.12, "Au 5d": 0.098, "Sn 5s": 0.018, "Sn 5p": 0.2}}, "structure": {"cell": {"a": 20.315, "b": 5.311, "c": 7.069, "beta": 106.31}, "sites": [["La", "4i", 0.0902, 0, 0.4653], ["La", "4i", 0.1536, 0, 0.9932], ["La", "4i", 0.2827, 0, 0.6902], ["La", "4i", 0.4866, 0, 0.2168], ["Au", "2a", 0, 0, 0], ["Sn", "4i", 0.3234, 0, 0.2614]], "relaxed_in": "r²SCAN", "starting_structure": "a calculated one from the Alexandria database"}, "ground_state": {"method": "r²SCAN", "program": "our DFT code", "energy_above_hull_meV_per_atom": 51, "magnetic_order": "none"}, "notes_on_the_results": {"notes": ["Within 1.5 eV of the Fermi level the density of states, per eV and atom and averaged over about 0.1 eV, is highest (3.42) at the upper end of that range. Within 1.5 eV of the Fermi level it is lowest (0.40) at −1.40 eV."]}, "run_times": {"this_property": ["Our DFT code, r²SCAN single point with density of states (11 atoms, 294 k-points, 1,690-point k-mesh for the density of states): 2.0 min on 16 vCPUs (AMD EPYC)."]}}